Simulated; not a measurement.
{"formula": "Cs2LiNp3O12", "space_group": "R-3m", "property": "band gap", "method": {"name": "HSE06, without phonons or spin–orbit coupling, but for the values that name the coupling", "program": "dft", "known_error": "In our three tests on gaps that end in an empty f level, HSE06 without spin–orbit coupling lay 0 to 1.1 eV above the measured optical gap."}, "notes": ["The change that spin–orbit coupling makes to the gap is from HSE06 made self-consistent with it."], "structure": {"cell": {"a": 7.902, "c": 17.429}, "sites": [["Cs", "6c", 0, 0, 0.3764], ["Li", "3a", 0, 0, 0], ["Np", "9d", 0.5, 0, 0.5], ["O", "18h", 0.1291, 0.8709, 0.1922], ["O", "18h", 0.1279, 0.8721, 0.9327]], "relaxed_in": "r²SCAN", "starting_structure": "a calculated one from the Alexandria database"}, "values": {"band_gap_eV": 2.74, "gap_type": "direct", "valence_top_at": "Γ", "conduction_bottom_at": "Γ", "least_direct_gap_eV": 2.74, "band_gap_with_spin_orbit_eV": 2.3, "least_direct_gap_with_spin_orbit_eV": 2.3}, "ground_state": {"method": "r²SCAN", "program": "dft", "energy_above_hull_meV_per_atom": 18, "band_gap_eV": 1.14, "band_gap_with_spin_orbit_eV": 0.75, "magnetic_order": "none"}, "run_times": {"this_property": ["HSE06 single point (18 atoms, 4×4×4 k-mesh): 46 s on 16 vCPUs (AMD EPYC).", "HSE06 single point with band energies (18 atoms, 16 k-points, bands at 1 k-point): 40 s on 16 vCPUs (Intel Xeon).", "HSE06+SOC single point with band energies (18 atoms, 16 k-points, bands at 1 k-point): 2.8 min on 16 vCPUs (AMD EPYC).", "Together these used 67 vCPU-minutes."]}}